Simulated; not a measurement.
{"formula": "CaGeO3", "space_group": "C2/c", "property": "lattice thermal conductivity", "of": {"temperature_K": 600}, "method": {"name": "the phonons' Boltzmann equation with three-phonon, four-phonon and isotope scattering, and wave-like tunnelling between branches, on forces from r²SCAN", "program": "The DFT code, phono3py 4.13 and FourPhonon 1.3, with our own scripts for the force constants", "known_error": "In our test of r²SCAN near 300 K on 7 crystals with such strongly damped phonons, it was typically a factor of 1.4 from the measured value, and mostly too low."}, "notes": ["The crystal is taken as perfectly ordered, and any mixing of its elements on one kind of site, as in a solid solution, would usually lower the conductivity, and greatly if their masses differ widely.", "The conductivity is a mean over directions, for the perfect lattice as it is at 0 K, whether or not that survives to this temperature.", "The force constants were fitted to the forces in 70 randomly displaced supercells, with Born charges found by perturbation theory with r²SCAN.", "The strongest bonds set the cubic forces' share, which says little of a loosely held atom.", "The carriers' medians are weighted by the heat that each mode carries, and that of the free path needn't be the product of the other two. These medians follow whichever modes still carry the heat, so more scattering can raise them.", "Branches are counted from the lowest at each wavevector.", "The phonons' mesh has 350 wavevectors, and a listed mode's share of the heat is that of all its equivalent wavevectors together. The modes nearest Γ also stand for the longer waves that the mesh misses, so their shares, and those of the lowest frequencies, depend on the mesh. The four-phonon rates are sampled at random, so the lifetime and share of a mode that is scattered mostly that way can be far off.", "Tunnelling between branches is in the conductivity, and is left out of the shares of the heat and of the medians.", "An element's sites are numbered in the order in which the structure lists them.", "Wavevectors q are in the reciprocal axes of the conventional cell.", "The remaining notes are on the crystal's structure and ground state.", "The gap in r²SCAN is typically 20 to 30% too narrow, by our tests."], "caution": "Some of these results are doubtful; see the notes after them.", "structure": {"cell": {"a": 10.373, "b": 9.636, "c": 5.481, "beta": 102.03}, "sites": [["Ca", "4e", 0, 0.0959, 0.25], ["Ca", "4e", 0, 0.6958, 0.25], ["Ge", "8f", 0.2107, 0.4065, 0.2691], ["O", "8f", 0.1194, 0.0997, 0.6559], ["O", "8f", 0.1278, 0.2629, 0.139], ["O", "8f", 0.1493, 0.457, 0.5432]], "relaxed_in": "r²SCAN", "starting_structure": "a calculated one from the Alexandria database"}, "values": {"conductivity_W_per_m_K": 2.7, "conductivity_by_axis_W_per_m_K": {"a": 2.4, "b": 2.1, "c": 3.4}, "principal_conductivities_W_per_m_K": [2.1, 2.4, 3.5], "isotopically_pure_conductivity_W_per_m_K": 2.7, "conductivity_in_100_nm_grains_W_per_m_K": 2.4, "conductivity_by_axis_within_one_100_nm_grain_W_per_m_K": {"a": 2.2, "b": 1.8, "c": 3.1}, "frequency_below_which_heat_is_carried_in_100_nm_grains_cm-1": {"50%": 84, "90%": 309}, "percent_of_heat_by_the_lowest_three_branches_in_100_nm_grains": 53, "lattice_thermal_diffusivity_mm2_per_s": 0.94, "isochoric_heat_capacity_MJ_per_m3_K": 2.84, "heat_carriers": {"median_free_path_nm": 7.7, "median_speed_km_per_s": 3.0, "median_lifetime_ps": 2.4, "percent_of_heat_capacity_that_carries_half_the_heat": 1.1}, "frequency_below_which_heat_is_carried_cm-1": {"50%": 70, "90%": 284}, "percent_of_heat_by_frequency_cm-1": {"0 to 50": 30, "50 to 100": 34, "100 to 150": 12, "150 to 200": 7, "200 to 250": 4, "250 to 300": 3, "300 to 350": 2, "350 to 400": 2, "400 to 450": 1, "over 450": 4}, "percent_of_heat_by_branch": {"1": 22, "2": 20, "3": 18, "4": 5, "5": 5, "6": 2, "7 to 60": 29}, "modes_that_carry_the_most_heat": [{"branch": 3, "at": "q = (0, 0, 1/7)", "equivalent_wavevectors": 2, "frequency_cm-1": 62, "speed_km_per_s": 6.8, "lifetime_ps": 8.8, "percent_of_heat": 4.0}, {"branch": 3, "at": "q = (1/5, 0, 0)", "equivalent_wavevectors": 2, "frequency_cm-1": 43, "speed_km_per_s": 6.5, "lifetime_ps": 12, "percent_of_heat": 3.5}, {"branch": 1, "at": "q = (0, 1/5, 0)", "equivalent_wavevectors": 2, "frequency_cm-1": 25, "speed_km_per_s": 3.5, "lifetime_ps": 27, "percent_of_heat": 2.5}, {"branch": 3, "at": "q = (0, 1/5, 0)", "equivalent_wavevectors": 2, "frequency_cm-1": 36, "speed_km_per_s": 5.0, "lifetime_ps": 12, "percent_of_heat": 2.3}, {"branch": 2, "at": "q = (0, 0, 1/7)", "equivalent_wavevectors": 2, "frequency_cm-1": 31, "speed_km_per_s": 3.4, "lifetime_ps": 17, "percent_of_heat": 1.9}, {"branch": 1, "at": "q = (1/5, 1/5, 0)", "equivalent_wavevectors": 4, "frequency_cm-1": 27, "speed_km_per_s": 2.9, "lifetime_ps": 17, "percent_of_heat": 1.8}, {"branch": 3, "at": "q = (1/5, 1/5, 0)", "equivalent_wavevectors": 4, "frequency_cm-1": 59, "speed_km_per_s": 5.5, "lifetime_ps": 3.8, "percent_of_heat": 1.5}, {"branch": 2, "at": "q = (1/5, 1/5, 0)", "equivalent_wavevectors": 4, "frequency_cm-1": 34, "speed_km_per_s": 3.6, "lifetime_ps": 9.0, "percent_of_heat": 1.5}], "heat_capacity_weighted_anharmonic_linewidth_percent_of_frequency": 4.2, "cubic_forces_at_classical_thermal_displacements_percent_of_harmonic": 23, "four_phonon_percent_of_heat_carrying_phonons_scattering": 17, "tunnelling_percent_of_conductivity": 26}, "ground_state": {"method": "r²SCAN", "program": "dft", "energy_above_hull_meV_per_atom": 14, "magnetic_order": "none"}, "notes_on_the_results": {"notes": ["The direction of the lowest principal value lies along b.", "The conductivity would be 17% higher without four-phonon scattering, and unchanged in the relaxation-time approximation.", "Our own correction for the longest sound waves, which phono3py's mesh samples poorly, gives 10% of the conductivity.", "The grains' walls are taken to scatter every phonon. The conductivity in grains includes 0.69 W/(m K) of tunnelling, which was calculated again with the walls' scattering added to the modes' widths. The values by axis within one grain include tunnelling.", "Tunnelling isn't calculated again for the mean values without four-phonon scattering and with one isotope of each element, but is held at 0.69 W/(m K).", "By the fitted force constants, the lowest optical mode at Γ is 69 cm⁻¹, with 59% of its kinetic energy on Ge, 23% on O and 18% on Ca (13% on Ca1); and the lowest mode of the waves that double the cell, at q = (1/2, 1/2, 0), is 50 cm⁻¹, with 53% of its kinetic energy on Ge, 28% on O (15% on O3) and 20% on Ca. A mode can be low because its atoms are heavy, so these shares needn't show which atom is held most loosely.", "At 600 K its phonons are strongly damped. Heat then also shifts their frequencies, which is left out, and can change the value by a third or more.", "A separate calculation of its harmonic spectrum, by frozen waves, found no imaginary mode at its own wavevectors.", "The remaining notes are on the crystal's structure and ground state.", "The crystal lies 14 meV per atom above another structure of this formula, one from the Materials Project in space group I4_1/a."]}, "run_times": {"this_property": ["Drawing of randomly displaced supercells: 3 s on 4 vCPUs (Intel Xeon).", "r²SCAN single point, 70 runs: from 8 s (100 atoms, 2 k-points) to 25 s (100 atoms, 2×2×2 k-mesh) on 16 vCPUs (AMD EPYC), summing to 16 min.", "r²SCAN single point, 4 runs (60 atoms, 4 k-points): 17 to 20 s each on 4 vCPUs (AMD EPYC), summing to 73 s.", "r²SCAN DFPT permittivity and Born charges with their ground state (20 atoms, 40 k-points, further k-points of its own for the field's response): 24 s on 16 vCPUs (AMD EPYC).", "phono3py and FourPhonon, phonon Boltzmann transport with three-phonon scattering and randomly sampled four-phonon processes, after a fit of force constants to given forces (20 atoms, 350 three-phonon q-points): 6.4 min on 16 vCPUs (AMD EPYC).", "Together these used 6.3 vCPU-hours."]}}